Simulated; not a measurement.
{"material": "amorphous Fe₆₃Si₁₈B₁₂Nb₇", "nominal_atomic_percent": {"B": 12.0, "Fe": 63.0, "Nb": 7.0, "Si": 18.0}, "how_its_cells_were_made": "The learned potential PET-OMat-S 1.0 cooled 4 melts of about 100 atoms (starting temperature 2500 to 2800 K) at 67 to 76 K/ps, with its pressure corrected to DFT's, to 45% of their starting temperature, and then to 300 K in a few ps. VASP, in r²SCAN at one k-point, with collinear spin from a ferromagnetic start, then relaxed each glass's atoms and volume at 0 K. So fast a quench leaves more disorder than a real glass has, and the composition may really crystallise or unmix.", "cell": "Number 3 of 4. One cell's values scatter about the glass's.", "atoms_in_the_cell": {"B": 11, "Fe": 62, "Nb": 7, "Si": 18}, "structure": {"method": "A learned potential's quench, relaxed in r²SCAN by VASP.", "cubic_cell_side_angstrom": 10.411, "positions_angstrom": {"B": [[4.78, 9.45, 10.1], [4.0, 1.84, 9.85], [8.53, 2.82, 4.44], [4.85, 7.43, 4.79], [6.99, 1.27, 0.43], [6.72, 5.0, 5.94], [1.74, 7.1, 4.88], [8.25, 9.94, 3.39], [1.7, 4.08, 8.36], [7.08, 3.73, 8.97], [5.02, 5.78, 3.11]], "Fe": [[8.07, 5.86, 7.19], [4.04, 2.93, 5.51], [0.93, 1.25, 1.55], [3.22, 8.96, 4.17], [6.71, 6.21, 4.28], [9.79, 7.26, 8.32], [6.41, 3.26, 4.86], [5.67, 4.3, 7.5], [1.82, 6.43, 1.52], [6.71, 5.88, 1.55], [1.32, 8.91, 6.08], [0.03, 3.55, 5.2], [3.94, 8.77, 1.47], [8.95, 1.04, 1.08], [0.01, 4.94, 7.29], [2.68, 4.84, 10.13], [9.65, 9.33, 4.83], [5.24, 0.69, 5.14], [5.03, 0.83, 0.84], [2.86, 7.65, 10.04], [6.69, 10.13, 9.33], [7.6, 3.42, 0.69], [6.78, 5.75, 9.32], [10.09, 3.07, 0.12], [9.66, 1.14, 3.71], [5.59, 3.95, 2.57], [9.73, 3.17, 2.6], [1.94, 2.49, 9.69], [3.76, 2.58, 7.98], [1.68, 0.54, 7.78], [2.98, 0.37, 2.39], [8.72, 5.04, 4.97], [0.57, 5.43, 3.41], [4.41, 9.08, 6.14], [0.87, 8.96, 9.12], [9.49, 5.34, 1.41], [7.78, 0.84, 5.32], [7.49, 8.01, 8.45], [8.37, 1.8, 9.27], [10.38, 7.62, 0.69], [5.04, 8.25, 8.34], [10.3, 6.85, 5.68], [0.9, 7.97, 3.34], [1.86, 2.86, 6.59], [5.7, 7.63, 0.07], [9.06, 9.37, 10.0], [0.03, 2.57, 8.07], [8.91, 4.58, 9.18], [4.7, 5.23, 5.15], [3.21, 6.71, 3.54], [6.01, 7.04, 6.52], [4.47, 0.31, 8.25], [3.28, 2.5, 1.29], [9.92, 9.57, 2.16], [1.85, 6.46, 8.09], [3.28, 4.46, 2.8], [3.24, 6.97, 6.17], [2.8, 0.12, 10.05], [5.54, 7.72, 2.8], [6.66, 9.05, 4.53], [4.27, 6.16, 1.22], [6.01, 2.07, 9.17]], "Nb": [[7.07, 9.39, 1.45], [7.1, 1.6, 2.85], [5.07, 3.92, 0.04], [9.14, 10.16, 7.58], [8.64, 7.4, 3.12], [1.82, 2.43, 3.8], [8.23, 3.11, 6.87]], "Si": [[5.91, 1.96, 6.9], [1.21, 10.28, 3.85], [2.92, 0.7, 5.78], [8.24, 7.94, 6.08], [4.45, 6.07, 9.0], [0.21, 0.79, 9.69], [7.8, 4.36, 2.97], [1.35, 3.9, 1.52], [3.37, 4.77, 7.19], [0.08, 1.21, 5.95], [4.48, 2.1, 3.3], [2.84, 8.85, 7.92], [5.14, 10.11, 3.01], [8.17, 7.16, 0.22], [2.19, 4.86, 5.05], [6.52, 9.75, 6.95], [0.52, 5.64, 9.86], [1.61, 9.15, 1.18]]}}, "density": {"method": "The volume that VASP's r²SCAN gave after the learned potential's quench.", "known_error": "Against 31 measured amorphous metals it was 3% high on average, and its root-mean-square error in a change was 9%.", "g_per_cm3": 6.97}}